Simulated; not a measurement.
{"formula": "Ca6Sn2NF", "space_group": "Fm-3m", "property": "spin–orbit splittings at the band edges", "method": {"name": "r²SCAN with spin–orbit coupling", "program": "dft", "known_error": "In our tests on 11 semiconductors with no atom heavier than tellurium, r²SCAN's split-off energies were typically 5% under the measured ones (in Carrier and Wei, arXiv:cond-mat/0403409), while its gaps are usually too narrow, and its spin splittings have had only one test against measurement (Sakano et al., arXiv:1205.3005)."}, "notes": ["The bands, and so the gap, were made self-consistent with spin–orbit coupling, with no atom moved.", "The crystal has an inversion, which with time reversal keeps every level twofold, so no band's spins are split.", "The remaining notes are on the crystal's structure and ground state.", "With spin–orbit coupling a gap in r²SCAN is usually too narrow, so it needn't be nearer the real one than the gap without."], "caution": "The crystal's structure or ground state is in some doubt; see the notes after the results.", "values": {"r²SCAN_gap_without_the_coupling_eV": 0.38, "r²SCAN_gap_with_the_coupling_eV": 0.27, "valence_top_at": "Γ", "conduction_bottom_at": "Γ", "valence_split_off_energy_eV": 0.36, "valence_spin_splitting_meV": 0, "valence_spin_splitting_coefficient_α_eV_Å": 0, "conduction_spin_splitting_meV": 0, "conduction_spin_splitting_coefficient_α_eV_Å": 0}, "structure": {"cell": {"a": 9.78}, "sites": [["Ca", "24e", 0.241, 0, 0], ["Sn", "8c", 0.25, 0.25, 0.25], ["N", "4a", 0, 0, 0], ["F", "4b", 0.5, 0.5, 0.5]], "relaxed_in": "r²SCAN", "starting_structure": "a calculated one from the Materials Project"}, "ground_state": {"method": "r²SCAN", "program": "dft", "energy_above_hull_meV_per_atom": 0, "magnetic_order": "none"}, "notes_on_the_results": {"notes": ["Without the coupling, the valence edge at Γ is a threefold level. With it, the edge there is fourfold, counting spins, and a twofold level lies 355 meV lower, which is the split-off energy.", "Without the coupling, the conduction edge isn't a threefold level that lies clear of the other bands, so it gets no split-off energy.", "The remaining notes are on the crystal's structure and ground state.", "In r²SCAN, a gap as narrow as this crystal's is often half the real one, or less."]}, "run_times": {"this_property": ["r²SCAN+SOC single point with band energies (10 atoms, 4×4×4 k-mesh, with a search for the band edges over many further k-points): 9 s on 16 vCPUs (AMD EPYC)."]}}